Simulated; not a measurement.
{"formula": "SbF3", "space_group": "Ama2", "property": "relaxed structure and ground state", "method": {"name": "LDA", "program": "dft", "in_general": "The crystal is relaxed with density functional theory in a plane-wave PAW code, using LDA, the local density approximation, with spin. DFT starts from a learned potential's guess (PET-MAD or PET-OMat) where that lies near the starting structure, and from the starting structure too where the guess goes far. A few collinear magnetic orders are tried wherever a moment survives, and the relaxation keeps the starting symmetry unless such an order lowers it. All this is at 0 K, for perfectly ordered crystals, without zero-point energy, spin–orbit coupling, a Hubbard U or long-range dispersion forces.", "caveats": ["Its PAW files were made for PBE, and in tests two programs' LDA formation energies typically differed by 0.01 eV per atom, and by 0.02 in oxides."]}, "values": {"volume_Å3_per_atom": 14.28, "density_g_per_cm3": 5.2, "formation_energy_eV_per_atom": -2.5, "band_gap_eV": 4.53, "least_direct_gap_eV": 4.76, "magnetic_order": "none"}, "structure": {"cell": {"a": 7.048, "b": 7.128, "c": 4.549}, "sites": [["Sb", "4b", 0.25, 0.2042, 0], ["F", "4b", 0.25, 0.4724, 0.1425], ["F", "8c", 0.0703, 0.305, 0.701]], "relaxed_in": "LDA", "starting_structure": "a measured one from the Crystallography Open Database", "before_relaxation": {"space_group": "Ama2", "cell": {"a": 7.26, "b": 7.46, "c": 4.95}, "sites": [["Sb", "4b", 0.25, 0.2138, 0], ["F", "4b", 0.25, 0.4474, 0.153], ["F", "8c", 0.0685, 0.294, 0.7398]]}}, "measured": ["Measured at an unlisted temperature: a = 7.260 Å, b = 7.460 Å and c = 4.950 Å (Journal of the Chemical Society A: Inorganic, Physical, Theoretical, page 2751, 1970; COD 1527327). The relaxed volume is 14.8% smaller. In the measured cell, the relaxed fractional coordinates put every atom within 0.20 Å of its measured place. One Sb atom's 3 nearest F in the measured crystal lie at a mean of 1.92 Å, and in the relaxed one the same atoms lie at a mean of 2.00 Å. Either the calculation or the measurement may be at fault, since published coordinates are often much less sure than the cell."], "notes_on_the_results": {"notes": ["Relaxed SbF₃: space group Ama2, 8 atoms in the primitive cell, 14.28 Å³ per atom, 5.20 g/cm³", "Neighbours: Sb has 6 F (3 at 1.99 to 2.02 and 3 at 2.32 to 2.44 Å). F1 has 2 Sb at 2.02 and 2.32 Å (154° apart). F2 has 2 Sb at 1.99 and 2.44 Å (147° apart).", "The strongest bonds, judged by their lengths, began as separate groups or atoms and now form a three-dimensional network. A bond that joins them, Sb–F, has shortened from 2.63 to 2.32 Å.", "Formation energy: −2.500 eV per atom, from rhombohedral Sb (space group R-3m) and F₂ molecules.", "Magnetism: no moments survive from a start with parallel spins.", "Band gap (LDA): 4.53 eV, indirect, from a point near k = (0.3, 1, 0) to the zone-boundary point k = (0.5, 0.5, 0.5). The least direct gap is 4.76 eV, at a point near k = (0.3, 0.8, 0). Here k is in the reciprocal axes of the conventional cell."]}, "run_times": {"this_calculation": ["LDA single point (8 atoms, 96 k-points, spin-polarised): 9 s on 4 vCPUs (AMD EPYC).", "LDA relaxation, 2 runs (8 atoms): 13 s (400 k-points, 2 steps) and 15 s (96 k-points, 11 steps) on 4 vCPUs (AMD EPYC).", "LDA single point with band energies, 2 runs (8 atoms, 96 k-points): 10 s (bands at 45 k-points) and 14 s (bands at 111 k-points) on 4 vCPUs (AMD EPYC).", "Together these used 4.1 vCPU-minutes."]}}